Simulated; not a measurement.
{"formula": "SbCl5", "space_group": "P6_3/mmc", "property": "effective masses", "method": {"name": "r²SCAN+rVV10 without spin–orbit coupling or phonons, as the bare bands' conductivity masses, averaged over each edge's carriers at 300 K", "program": "The DFT code and BoltzTraP2 26.3.1"}, "notes": ["A carrier's mass is the harmonic mean over directions.", "The distance to the next band is the least at one k-point, among the states within 0.1 eV of the edge.", "Spin–orbit coupling on its heavy atoms can change the masses markedly.", "Spin–orbit coupling splits a degenerate valence top, and can make the holes' density-of-states mass lighter.", "The remaining notes are on the crystal's structure and ground state.", "A real form can lie above another if it is made at high pressure or temperature. DFT can also misrank two forms, as r²SCAN puts rutile above anatase, and hcp Co above bcc."], "caution": "Some of these results are doubtful; see the notes after them.", "structure": {"cell": {"a": 7.339, "c": 7.882}, "sites": [["Sb", "2c", "1/3", "2/3", 0.25], ["Cl", "4f", "1/3", "2/3", 0.5492], ["Cl", "6h", 0.152, 0.304, 0.25]], "relaxed_in": "r²SCAN+rVV10", "starting_structure": "a measured one from the Crystallography Open Database"}, "values": {"electron_mass_mₑ": 0.46, "electron_masses_by_direction_mₑ": {"in the ab plane": 0.48, "along c": 0.43}, "electron_density_of_states_mass_mₑ": 0.46, "effective_density_of_conduction_states_at_300_K_per_cm3": 7.7e+18, "conduction_bottom_at": "Γ", "distance_to_the_next_conduction_band_eV": 0.09, "hole_mass_mₑ": 6.2, "hole_masses_by_direction_mₑ": {"in the ab plane": 11, "along c": 3.3}, "hole_density_of_states_mass_mₑ": 9.3, "effective_density_of_valence_states_at_300_K_per_cm3": 7.1e+20, "valence_top_at": "Γ", "distance_to_the_next_valence_band_eV": 0.0}, "ground_state": {"method": "r²SCAN+rVV10", "program": "dft", "energy_above_hull_meV_per_atom": 30, "magnetic_order": "none"}, "notes_on_the_results": {"notes": ["Two bands meet at the valence top, to within 5 meV.", "The remaining notes are on the crystal's structure and ground state.", "The crystal lies 30 meV per atom above another structure of this formula, a measured one (COD 1535165) in space group P2_1/c, made of separate Sb₂Cl₁₀ molecules.", "In our tests on crystals of molecules, so narrow a gap in r²SCAN+rVV10 was typically 25 to 40% narrower than HSE06's, which may itself be too narrow."], "on_the_method": {"known_error": "We have no test on crystals of molecules or on bands as narrow as its holes', whose masses depend strongly on the functional, and whose real carriers often hop as small polarons."}}, "run_times": {"this_property": ["r²SCAN+rVV10 single point with band energies, 2 runs (12 atoms, 3×3×3 k-mesh): 18 s (bands at 28 k-points) and 18 s (bands at 25 k-points) on 4 vCPUs (Intel Xeon).", "r²SCAN+rVV10 single point with band energies, 3 runs (12 atoms, 3×3×3 k-mesh): from 7 s (bands at 93 k-points) to 14 s (bands at 320 k-points) on 16 vCPUs, summing to 32 s.", "BoltzTraP2, band interpolation and Boltzmann transport (12 atoms, 10 bands, 126 irreducible k-points): 5 s on 4 vCPUs (AMD EPYC).", "Together these used 11 vCPU-minutes."]}}